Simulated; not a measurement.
{"formula": "ErBiW2O9", "space_group": "Pnma", "property": "relaxed structure and ground state", "method": {"name": "r²SCAN+D4", "program": "our DFT code", "in_general": "The crystal is relaxed with density functional theory in our DFT code, a plane-wave PAW code, using r²SCAN+D4, with spin. That is r²SCAN, a meta-GGA functional, with the D4 correction for dispersion forces. DFT starts from a learned potential's guess (PET-MAD or PET-OMat) where that lies near the starting structure, and from the starting structure too where the guess goes far. A few collinear magnetic orders are tried wherever a moment survives, and the relaxation keeps the starting symmetry unless such an order lowers it. All this is at 0 K, for perfectly ordered crystals, without zero-point energy, spin–orbit coupling or a Hubbard U. D4 adds an attraction between pairs of atoms, whose strength goes by their elements, their numbers of neighbours and their estimated charges, and a term for triples. For many elements the pairs' strength can change abruptly with the number of neighbours, which put steps of up to 40 meV per atom in the energies of their measured crystals as we scaled the cells. Such steps turned up with Be, Na, Mg, K, Ca, Cr, Mn, Fe, Co, Ni, Rb, Sr, Tc, Ru, Pd, In, Sn, Cs, Ba, Eu, Re, Os, Tl and Pb, though seldom with some of them. Smaller ones, of up to about 7 meV per atom, also turned up with some of the other elements, most often Mo and W.", "caveats": ["Holding 4f in the core leaves false steps in formation energy. Beyond La's own error against measurement, our sesquioxides in plain r²SCAN are bound too weakly by 0.4 eV for each Pr, 0.25 for Nd and 0.1 for Sm, and too strongly by up to 0.1 for Tb to Er and 0.2 for Tm.", "The steps are smaller in alloys. The energy above competing phases mostly cancels these steps. A frozen 4f shell overstates the lanthanides' contraction. In our r²SCAN tests against measured cells, insulators' volumes were typically 2% too large with Pr or Nd and 1 to 2% too small with Dy to Tm, against 0.5% too large with Y, La or Lu.", "Spin–orbit coupling, which is left out, may narrow this gap. In our tests on 266 insulators with bismuth, pooled over methods from PBE and r²SCAN to hybrids and G₀W₀, it took 0.45 eV off the gap in the median, and up to 1.7.", "Our PAW files hold the 4f electrons of Er in the core, as those of a trivalent ion, so its 4f moments and levels are left out unless a method treats that shell by name."]}, "notes": ["Er is calculated as trivalent, with its 4f electrons held in the core, so their moment and levels are left out. Its PAW file is pslibrary's, regenerated by Quantum ESPRESSO 7.5's atomic code with an added f projector that was set by agreement with VASP.", "Holding 4f in the core leaves false steps in formation energy. Beyond La's own error against measurement, our sesquioxides in plain r²SCAN are bound too weakly by 0.4 eV for each Pr, 0.25 for Nd and 0.1 for Sm, and too strongly by up to 0.1 for Tb to Er and 0.2 for Tm. Gd's and Lu's, with 4f in the valence, are 0.15 and 0.2 too weak on that scale. The steps are smaller in alloys. The energy above competing phases mostly cancels these steps. A frozen 4f shell overstates the lanthanides' contraction. In our r²SCAN tests against measured cells, insulators' volumes were typically 2% too large with Pr or Nd and 1 to 2% too small with Dy to Tm, against 0.5% too large with Y, La or Lu."], "values": {"volume_Å3_per_atom": 13.5, "density_g_per_cm3": 8.4, "band_gap_eV": 3.21, "least_direct_gap_eV": 3.45, "magnetic_order_without_4f_moments": "none"}, "structure": {"cell": {"a": 31.817, "b": 5.62, "c": 3.927}, "sites": [["Er", "4c", 0.168, 0.25, 0.2368], ["Bi", "4c", 0.0278, 0.25, 0.7869], ["W", "4c", 0.2938, 0.25, 0.2949], ["W", "4c", 0.4197, 0.25, 0.7906], ["O", "4c", 0.2386, 0.25, 0.2286], ["O", "4c", 0.2976, 0.25, 0.7485], ["O", "4c", 0.4259, 0.25, 0.2459], ["O", "8d", 0.0292, 0.5213, 0.2387], ["O", "8d", 0.1143, 0.5008, 0.2366], ["O", "8d", 0.1787, 0.0286, 0.7325]], "relaxed_in": "r²SCAN+D4", "starting_structure": "a calculated one from the Materials Project", "before_relaxation": {"space_group": "Pnma", "cell": {"a": 32.713, "b": 5.749, "c": 3.916}, "sites": [["Er", "4c", 0.1672, 0.25, 0.2399], ["Bi", "4c", 0.0267, 0.25, 0.7732], ["W", "4c", 0.2934, 0.25, 0.2684], ["W", "4c", 0.42, 0.25, 0.7629], ["O", "4c", 0.2382, 0.25, 0.2359], ["O", "4c", 0.2977, 0.25, 0.7479], ["O", "4c", 0.4267, 0.25, 0.2486], ["O", "8d", 0.0294, 0.5198, 0.2442], ["O", "8d", 0.1143, 0.5002, 0.2429], ["O", "8d", 0.1787, 0.0309, 0.7379]]}}, "notes_on_the_results": {"notes": ["Relaxed ErBiW₂O₉: space group Pnma, 52 atoms in the primitive cell, 13.50 Å³ per atom, 8.40 g/cm³", "Neighbours: Er has 7 O at 2.21 to 2.36 Å [2 more O at 3.02 Å]. Bi has 6 O (2 at 2.23, 2 at 2.34 and 2 at 2.64 Å). W1 has 5 O (4 at 1.77 to 1.81 and 1 at 2.15 Å) [WO₅ trigonal bipyramid]. W2 has 6 O (3 at 1.78 to 1.80 and 3 at 2.08 to 2.15 Å) [WO₆ octahedron, uneven bonds, angles 76 to 104°]. O1 and O5 have 1 W at 1.77 to 1.78 Å and 1 Er at 2.21 to 2.25 Å. O2 and O3 have 2 W (1 at 1.79 to 1.80 and 1 at 2.15 Å) (168 to 173° apart). O4 has 1 W at 2.08 Å and 3 Bi (1 at 2.23, 1 at 2.34 and 1 at 2.64 Å). O6 has 1 W at 1.81 Å and 2 Er at 2.34 and 2.36 Å. The shortest Bi–W distance is 3.45 Å, Er–W 3.52 Å, Bi–Bi 3.72 Å, Er–Er 3.93 Å and W–W 3.93 Å.", "Formation energy: −2.561 eV per atom, from hcp Er (space group P6_3/mmc; taken without spin, though weak 5d moments would lower it by about 20 meV per atom), rhombohedral Bi (space group R-3m), bcc W (space group Im-3m) and O₂ molecules.", "Magnetism: no moments survive from a start with parallel spins. Er's 4f moment is left out, since its 4f electrons are held in the core.", "Band gap (r²SCAN+D4): 3.21 eV, indirect, from a point near k = (0, 0.43, 0.5) to Γ. The least direct gap is 3.45 eV, at a point near k = (0, 0.23, 0). Spin–orbit coupling, which is left out, may narrow this gap. In our tests on 266 insulators with bismuth, pooled over methods from PBE and r²SCAN to hybrids and G₀W₀, it took 0.45 eV off the gap in the median, and up to 1.7. Here k is in the reciprocal axes of the conventional cell."]}, "run_times": {"this_calculation": ["The learned potential PET-OMat, first guess at the structure, which DFT may not use (52 atoms): 13 s on 4 vCPUs (AMD EPYC).", "Our DFT code, r²SCAN+D4 single point, 2 runs (52 atoms): 19 s (20 k-points, spin-polarised) and 22 s (60 k-points) on 16 vCPUs (AMD EPYC).", "Our DFT code, r²SCAN+D4 relaxation (52 atoms, 20 k-points, 13 steps): 41 s on 16 vCPUs (AMD EPYC).", "Our DFT code, r²SCAN+D4 single point with band energies, 3 runs (52 atoms, 20 k-points): from 18 s (bands at 14 k-points) to 35 s (bands at 51 k-points) on 16 vCPUs, summing to 86 s.", "Together these used 46 vCPU-minutes."]}}